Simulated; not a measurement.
{"formula": "As2O3", "space_group": "C2", "property": "effective masses", "method": {"name": "r²SCAN+rVV10 without spin–orbit coupling or phonons, as the bare bands' conductivity masses, averaged over each edge's carriers at 300 K", "program": "The DFT code and BoltzTraP2 26.3.1", "known_error": "In our tests against HSE06 with spin–orbit coupling, r²SCAN's mean masses were 8% off for the electrons of 12 semiconductors and 13% off for the holes of nine, which were mostly too light."}, "notes": ["The layers lie in the ab plane.", "A carrier's mass is the harmonic mean over directions.", "The distance to the next band is the least at one k-point, among the states within 0.1 eV of the edge.", "Coordinates of k are in the reciprocal axes of the conventional cell.", "The remaining notes are on the crystal's structure and ground state.", "The gap in r²SCAN+rVV10 is typically 20 to 30% too narrow, by our tests."], "values": {"electron_mass_mₑ": 1.2, "electron_masses_by_direction_mₑ": {"along b": 0.68, "at 9° from c": 1.4, "at 9° from the normal to the bc plane": 3.4}, "electron_mass_within_layers_mₑ": 1.0, "electron_density_of_states_mass_mₑ": 1.4, "effective_density_of_conduction_states_at_300_K_per_cm3": 4.3e+19, "conduction_bottom_at": "zone-boundary point k = (1, 0, 0)", "distance_to_the_next_conduction_band_eV": 0.72, "hole_mass_mₑ": 1.3, "hole_masses_by_direction_mₑ": {"along b": 0.85, "along [10−1]": 1.1, "at 21° from the normal to the ab plane": 4.9}, "hole_mass_within_layers_mₑ": 1.0, "hole_density_of_states_mass_mₑ": 1.6, "effective_density_of_valence_states_at_300_K_per_cm3": 5.1e+19, "valence_top_at": "Γ", "distance_to_the_next_valence_band_eV": 1.46}, "structure": {"cell": {"a": 8.395, "b": 4.464, "c": 5.219, "beta": 122.47}, "sites": [["As", "4c", 0.2198, 0, 0.1869], ["O", "2a", 0, 0.8006, 0], ["O", "4c", 0.1514, 0.2025, 0.8419]], "relaxed_in": "r²SCAN+rVV10", "starting_structure": "a calculated one from the Alexandria database"}, "ground_state": {"method": "r²SCAN+rVV10", "program": "dft", "energy_above_hull_meV_per_atom": 15, "magnetic_order": "none"}, "notes_on_the_results": {"notes": ["The remaining notes are on the crystal's structure and ground state.", "The crystal's relaxation began in space group P1 with 5 atoms in the primitive cell, and ended within 0.03 Å of the higher symmetry of space group C2.", "The crystal lies 15 meV per atom above another structure of this formula, a measured one (COD 9009693) in space group P2_1/c."]}, "run_times": {"this_property": ["r²SCAN+rVV10 single point with band energies, 5 runs (5 atoms, 5×5×5 k-mesh): from 11 s (bands at 264 k-points) to 17 s (bands at 320 k-points) on 4 vCPUs (AMD EPYC), summing to 68 s.", "BoltzTraP2, band interpolation and Boltzmann transport (5 atoms, 2 bands, 700 irreducible k-points): 11 s on 4 vCPUs (AMD EPYC).", "Together these used 5.3 vCPU-minutes."]}}